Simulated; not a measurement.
{"formula": "CaNF", "space_group": "C2/m", "property": "Bader charges", "method": {"name": "r²SCAN, with Bader's analysis of the density", "program": "our DFT code", "known_error": "In our tests on over 100 crystals, our DFT code's and VASP's mean charges of an element differed by 0.01 e in the median, and by about 0.3 e at most, in perchlorates, where our DFT code's match a calculation with all the electrons."}, "notes": ["A Bader charge is not an oxidation state: in a salt it's usually smaller, and in an alloy it also counts how the atoms share the space.", "Our own script averages the atoms' charges, and gives any maximum of the density on a bond between two like atoms of a non-metal or metalloid to those atoms.", "The remaining notes are on the crystal's structure and ground state.", "Where the moments lie on non-metals, the gap in r²SCAN can be far narrower than a hybrid functional's.", "r²SCAN can choose the wrong magnetic order, or give one to a crystal that really has none."], "values": {"mean_charges_e": {"Ca": 1.61, "N": -0.75, "F": -0.86}, "mean_basin_volumes_Å3": {"Ca": 12.0, "N": 13.5, "F": 15.3}}, "structure": {"cell": {"a": 6.088, "b": 4.314, "c": 6.21, "beta": 91.29}, "sites": [["Ca", "4i", 0.1805, 0, 0.7526], ["N", "4g", 0, 0.3532, 0], ["F", "4i", 0.1918, 0, 0.3774]], "relaxed_in": "r²SCAN", "starting_structure": "a calculated one from the Alexandria database"}, "ground_state": {"method": "r²SCAN", "program": "our DFT code", "energy_above_hull_meV_per_atom": 68, "magnetic_order": "antiferromagnetic"}, "run_times": {"this_property": ["Our DFT code, r²SCAN single point with Bader charges (12 atoms, 243 k-points, spin-polarised): 18 s on 16 vCPUs (AMD EPYC)."]}}